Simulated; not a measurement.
{"formula": "(PCl4)(ICl2)", "space_group": "P-42_1m", "property": "effective masses", "method": {"name": "r²SCAN+rVV10 without spin–orbit coupling or phonons, as the bare bands' conductivity masses, averaged over each edge's carriers at 300 K", "program": "The DFT code and BoltzTraP2 26.3.1"}, "notes": ["A carrier's mass is the harmonic mean over directions.", "The distance to the next band is the least at one k-point, among the states within 0.1 eV of the edge.", "Spin–orbit coupling on its heavy atoms can change the masses markedly.", "Coordinates of k are in the reciprocal axes of the conventional cell.", "The remaining notes are on the crystal's structure and ground state.", "In a crystal of molecules, the gap in r²SCAN+rVV10 was typically 35 to 45% narrower than by G₀W₀ in our tests.", "With spin–orbit coupling a gap in r²SCAN+rVV10 is usually too narrow, so it needn't be nearer the real one than the gap without."], "caution": "Some of these results are doubtful; see the notes after them.", "structure": {"cell": {"a": 9.27, "c": 5.591}, "sites": [["P", "2a", 0, 0, 0], ["I", "2c", 0, 0.5, 0.3345], ["Cl", "4e", 0.1957, 0.6957, 0.3369], ["Cl", "8f", 0.0859, 0.8551, 0.7894]], "relaxed_in": "r²SCAN+rVV10", "starting_structure": "a calculated one from the Materials Project"}, "values": {"electron_mass_mₑ": 2.6, "electron_masses_by_direction_mₑ": {"in the ab plane": 2.0, "along c": 5.6}, "electron_density_of_states_mass_mₑ": 2.5, "effective_density_of_conduction_states_at_300_K_per_cm3": 1e+20, "conduction_bottom_at": "Z", "distance_to_the_next_conduction_band_eV": 0.24, "hole_mass_mₑ": 16, "hole_masses_by_direction_mₑ": {"in the ab plane": 18, "along c": 12}, "hole_density_of_states_mass_mₑ": 21, "effective_density_of_valence_states_at_300_K_per_cm3": 2.4e+21, "valence_top_at": "near k = (0.33, 0.33, 0)", "distance_to_the_next_valence_band_eV": 0.0}, "ground_state": {"method": "r²SCAN+rVV10", "program": "dft", "energy_above_hull_meV_per_atom": 0, "magnetic_order": "none"}, "notes_on_the_results": {"on_the_method": {"known_error": "We have no test on crystals of molecules or on bands as narrow as its holes', whose masses depend strongly on the functional, and whose real carriers often hop as small polarons."}}, "run_times": {"this_property": ["r²SCAN+rVV10 single point with band energies, 5 runs (16 atoms, 24 k-points): from 10 s (bands at 24 k-points) to 42 s (bands at 320 k-points) on 16 vCPUs (AMD EPYC), summing to 2.1 min.", "r²SCAN+rVV10 single point with band energies, 2 runs (16 atoms, 24 k-points): 7 s (bands at 2 k-points) and 11 s (bands at 14 k-points) on 4 vCPUs (AMD EPYC).", "BoltzTraP2, band interpolation and Boltzmann transport (16 atoms, 6 bands, 201 irreducible k-points): 7 s on 4 vCPUs (Intel Xeon).", "Together these used 36 vCPU-minutes."]}}